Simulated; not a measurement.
{"formula": "Ba2AgRuO6", "space_group": "Pmmn", "property": "electric field gradients and quadrupole couplings", "method": {"name": "r²SCAN", "program": "dft", "known_error": "In our tests on 74 crystals, none a known magnet or with a U, 83 quadrupole couplings lay typically 10% from the measured ones, but small ones can be far off, and in four salts with nearly degenerate d orbitals Fe's Mössbauer splittings were mostly 1.6 to 3 times too large."}, "notes": ["The gradients are for atoms at rest. Vzz is the tensor's principal value of largest size. A coupling is the size of eQVzz/h, for the isotope's tabulated quadrupole moment Q (Stone, IAEA, INDC(NDS)-0833, 2021). A site's number counts its element's sites in the structure's order.", "The gradients are those of the magnetic state, whose order, uneven filling of the orbitals or slight distortion can give a site a gradient or an asymmetry that the structure's symmetry forbids. Where it makes a site's atoms differ, the largest is given. An NQR line leaves out the hyperfine field of that order, which would split it.", "The remaining notes are on the crystal's structure and ground state.", "Without a U, r²SCAN can turn an insulating oxide or halide with moments into a metal.", "r²SCAN can give a metal moments that are too large, or that the real one lacks, and can choose the wrong order."], "caution": "Some of these results are doubtful; see the notes after them.", "structure": {"origin_choice": 2, "cell": {"a": 5.873, "b": 8.324, "c": 5.837}, "sites": [["Ag", "2a", 0.25, 0.25, 0.2416], ["Ba", "4e", 0.25, 0.5009, 0.7447], ["Ru", "2b", 0.25, 0.75, 0.2472], ["O", "4e", 0.25, 0.5228, 0.2779], ["O", "4f", 0.5043, 0.25, 0.5416], ["O", "4f", 0.5366, 0.25, 0.0041]], "relaxed_in": "r²SCAN", "starting_structure": "a calculated one from the Alexandria database"}, "values": {"sites": {"Ag": {"Vzz_1e21_V_per_m2": null}, "Ba": {"Vzz_1e21_V_per_m2": -7.21, "asymmetry": 0.88, "isotope": "137Ba", "quadrupole_coupling_size_MHz": 41.1, "highest_NQR_line_MHz": 23.1}, "Ru": {"Vzz_1e21_V_per_m2": 8.36, "asymmetry": 0.14, "isotope": "101Ru", "quadrupole_coupling_size_MHz": 93.0, "highest_NQR_line_MHz": 27.8}, "O1": {"Vzz_1e21_V_per_m2": 9.62, "asymmetry": 0.34, "Vzz_axis": "at 22° to its shortest bond (to Ru)", "isotope": "17O", "quadrupole_coupling_size_MHz": 5.96, "highest_NQR_line_MHz": 1.75}, "O2": {"Vzz_1e21_V_per_m2": 9.51, "asymmetry": 0.71, "Vzz_axis": "at 18° to its shortest bond (to Ru)", "isotope": "17O", "quadrupole_coupling_size_MHz": 5.89, "highest_NQR_line_MHz": 1.63}, "O3": {"Vzz_1e21_V_per_m2": 10.0, "asymmetry": 0.48, "Vzz_axis": "at 13° to its shortest bond (to Ru)", "isotope": "17O", "quadrupole_coupling_size_MHz": 6.2, "highest_NQR_line_MHz": 1.79}}}, "ground_state": {"method": "r²SCAN", "program": "dft", "energy_above_hull_meV_per_atom": 50, "magnetic_order": "antiferromagnetic"}, "notes_on_the_results": {"notes": ["In 10²¹ V/m², Vzz comes out as +1.36 (asymmetry 0.12) at Ag. That isn't given as a value, since it changes much with the k-points.", "By Löwdin's projections, O1's p orbital along the axis of Vzz holds 1.48 electrons, and the two across it 1.70 each on average; O2's p orbital along the axis of Vzz holds 1.48 electrons, and the two across it 1.69 each on average; O3's p orbital along the axis of Vzz holds 1.49 electrons, and the two across it 1.70 each on average. These counts move charge from anions to cations, so they compare only between sites with like neighbours, and to about 0.03 electron. In our tests such counts followed large changes of a gradient, but not always those of about 10%.", "At Ba and Ru, a coarser mesh of k-points may change the gradient by up to a quarter, or by 0.04 × 10²¹ V/m² where it is small.", "Where the asymmetry is near 1, Vzz's sign and axis say little.", "The remaining notes are on the crystal's structure and ground state.", "The crystal's relaxation began in space group Fm-3m with 10 atoms in the primitive cell, and didn't keep that symmetry.", "Against the structure on which the magnetic orders were first compared, the lowest one's relaxation shifts atoms by up to 0.17 Å.", "The ground state leaves out spin–orbit coupling, which is strong on Ru, and can change or remove the moments, and with them the order and any gap."]}, "run_times": {"this_property": ["r²SCAN single point with electric field gradients, 2 runs (40 atoms, spin-polarised): 62 s (96 k-points) and 92 s (200 k-points) on 16 vCPUs.", "r²SCAN single point (40 atoms, 216 k-points, spin-polarised): 2.0 min on 16 vCPUs (AMD EPYC).", "Together these used 73 vCPU-minutes."]}}